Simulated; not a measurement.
{"formula": "Mn3Fe2O8", "space_group": "C2/m", "property": "effective masses", "method": {"name": "r²SCAN+U without spin–orbit coupling or phonons, as the bare bands' conductivity masses, averaged over each edge's carriers at 300 K", "program": "The DFT code and BoltzTraP2 26.3.1"}, "notes": ["A carrier's mass is the harmonic mean over directions.", "The distance to the next band is the least at one k-point, among the states within 0.1 eV of the edge.", "A density-of-states mass is that of one band with both spins which would hold as many carriers.", "The moments are held in their order, which a real crystal may have lost at 300 K. Another order, even of nearly the same energy, can halve or double a heavy mass.", "These masses can depend strongly on the U, and with the same U two codes differed by a quarter in one of our tests. Real carriers in such a crystal may hop as small polarons, which are left out.", "Coordinates of k are in the reciprocal axes of the conventional cell.", "The remaining notes are on the crystal's structure and ground state.", "In our tests on oxides, the gap in r²SCAN with a U missed measured ones by 0.5 eV on average, and was about as often too wide as too narrow.", "r²SCAN+U can choose the wrong magnetic order, or give one to a crystal that really has none."], "caution": "Some of these results are doubtful; see the notes after them.", "values": {"electron_mass_mₑ": 1.5, "electron_masses_by_direction_mₑ": {"at 23° from the normal to the ab plane": 1.4, "along b": 1.4, "along [10−1]": 1.6}, "electron_density_of_states_mass_mₑ": 2.4, "effective_density_of_conduction_states_at_300_K_per_cm3": 9.4e+19, "conduction_bottom_at": "near k = (0.24, 0.42, 0.29)", "distance_to_the_next_conduction_band_of_its_spin_eV": 0.14, "distance_to_the_conduction_bottom_of_the_other_spin_eV": 0.53, "hole_mass_mₑ": 3.1, "hole_masses_by_direction_mₑ": {"normal to the ab plane": 1.4, "along b": 4.5, "along a": 16}, "hole_density_of_states_mass_mₑ": 4.1, "effective_density_of_valence_states_at_300_K_per_cm3": 2.1e+20, "valence_top_at": "zone-boundary point k = (0.5, 0.5, −0.5)", "distance_to_the_next_valence_band_of_its_spin_eV": 0.16, "distance_to_the_valence_top_of_the_other_spin_eV": 0.96}, "structure": {"cell": {"a": 9.936, "b": 5.691, "c": 4.916, "beta": 102.58}, "sites": [["Mn", "2a", 0, 0, 0], ["Mn", "4h", 0, 0.2553, 0.5], ["Fe", "4i", 0.2888, 0, 0.8884], ["O", "4i", 0.0998, 0, 0.3739], ["O", "4i", 0.3958, 0, 0.5984], ["O", "8j", 0.1135, 0.2263, 0.8698]], "relaxed_in": "r²SCAN+U (U = 1.7 eV on Mn and 2.5 eV on Fe)", "starting_structure": "a calculated one from the Alexandria database"}, "ground_state": {"method": "r²SCAN+U", "program": "dft", "energy_above_hull_meV_per_atom": 73, "magnetic_order": "ferrimagnetic"}, "notes_on_the_results": {"notes": ["HSE06 puts the conduction bottom near k = (0.26, 0, −0.44), so the electrons' masses may differ from these.", "HSE06 puts the valence top near k = (0, 0.2, 0.5), so the holes' masses may differ from these.", "The gap of these bands, 0.45 eV, is well under HSE06's, 1.01, but HSE06 can overstate the gaps of such compounds, so either may be the nearer.", "The real crystal may be a metal, without these band edges.", "The remaining notes are on the crystal's structure and ground state.", "Another structure of this formula, one built by analogy with a form of Co₂Mn₃O₈, in space group Pmn2_1, lies 30 meV per atom below the crystal."], "on_the_method": {"known_error": "We have no test on magnets or on bands as narrow as its holes', whose masses depend strongly on the functional and the U, and whose real carriers often hop as small polarons."}}, "run_times": {"this_property": ["r²SCAN+U single point with band energies, 6 runs (13 atoms, 300 k-points, spin-polarised): from 11 s (bands at 113 k-points) to 23 s (bands at 289 k-points) on 16 vCPUs, summing to 1.8 min.", "BoltzTraP2, band interpolation and Boltzmann transport (13 atoms, 5 bands, 633 irreducible k-points): 12 s on 4 vCPUs (AMD EPYC).", "Together these used 29 vCPU-minutes."]}}